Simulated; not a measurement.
{"formula": "AcCoIrO6", "space_group": "P312", "property": "altermagnetism and spin splitting", "method": {"name": "r²SCAN+U (U = 2.3 eV on Co)", "program": "dft", "known_error": "Its classing of a given order agreed with a second analysis for all 137 antiferromagnets in our tests, so it is as sure as the calculated order and structure."}, "notes": ["These values belong to the calculated collinear order, which may well not be the real one, and another order would have others.", "The values leave out spin–orbit coupling.", "The remaining notes are on the crystal's structure and ground state.", "The magnetic orders were compared without spin–orbit coupling, which is strong on Ir, and can change which is lowest.", "r²SCAN+U can choose the wrong magnetic order, or give one to a crystal that really has none."], "caution": "The crystal's structure or ground state is in some doubt; see the notes after the results.", "values": {"is_altermagnet": false, "largest_spin_moment_within_a_sphere_μB": 1.08}, "structure": {"cell": {"a": 5.078, "c": 5.385}, "sites": [["Co", "1a", 0, 0, 0], ["Ac", "1d", "1/3", "2/3", 0.5], ["Ir", "1e", "2/3", "1/3", 0], ["O", "6l", 0.3295, 0.0401, 0.8027]], "relaxed_in": "r²SCAN+U (U = 2.3 eV on Co)", "starting_structure": "a calculated one from the Alexandria database"}, "ground_state": {"method": "r²SCAN+U", "program": "dft", "energy_above_hull_meV_per_atom": 1, "magnetic_order": "antiferromagnetic"}, "notes_on_the_results": {"notes": ["In the calculated order, spins are parallel out to 5.08 Å, and opposed in all of the Ir–Ir pairs at 5.38 Å and in all at 7.40 Å. The real crystal's pattern can be another.", "It isn't an altermagnet, since a translation takes one spin's atoms to the other's, which makes the two spins' bands the same at every k-point. None of the orders that were searched is one.", "The remaining notes are on the crystal's structure and ground state.", "The crystal has moments on Ir, which has no U, and in our tests on such compounds the gap in r²SCAN+U was typically a third of HSE06's."]}}